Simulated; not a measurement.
{"formula": "PtS2", "space_group": "R-3m", "property": "band gap", "method": {"name": "HSE06, without phonons or spin–orbit coupling, but for the values that name the coupling", "program": "dft", "known_error": "In our tests on nine compounds of Pd, Pt or Ir without moments, none an oxide, fluoride or chloride, HSE06 missed the measured gap by 0.3 eV on average, either way."}, "notes": ["HSE06's band edges were sought on its k-mesh, at points where the ground state's bands lie at or near their edges, and where its own levels pointed to a narrower gap. So a place that symmetry doesn't fix is usually taken from those bands, and is only rough.", "The change that spin–orbit coupling makes to the gap is from HSE06 made self-consistent with it.", "Coordinates of k are in the reciprocal axes of the conventional cell."], "values": {"band_gap_eV": 2.07, "gap_type": "indirect", "valence_top_at": "near k = (0.12, 0.13, 0)", "conduction_bottom_at": "near k = (0, 0.25, 0.98)", "least_direct_gap_eV": 2.3, "least_direct_gap_at": "near k = (0, 0.24, 0.83)", "band_gap_with_spin_orbit_eV": 2.11, "least_direct_gap_with_spin_orbit_eV": 2.31}, "measured": ["Measured on PtS2 (P-3m1): band gap 0.95 eV.", "Measured on PtS2 (P-3m1): band gap 0.95 eV (layer-type structure)."], "structure": {"cell": {"a": 3.523, "c": 18.561}, "sites": [["Pt", "3a", 0, 0, 0], ["S", "6c", 0, 0, 0.4005]], "relaxed_in": "r²SCAN+rVV10", "starting_structure": "a calculated one from the Alexandria database"}, "ground_state": {"method": "r²SCAN+rVV10", "program": "dft", "energy_above_hull_meV_per_atom": 38, "band_gap_eV": 1.49, "band_gap_with_spin_orbit_eV": 1.52, "magnetic_order": "none"}, "notes_on_the_results": {"notes": ["The remaining notes are on the crystal's structure and ground state.", "The crystal lies 38 meV per atom above another structure of this formula, a measured one (COD 1541044) in space group P-3m1."]}, "run_times": {"this_property": ["HSE06 single point with band energies, 2 runs (3 atoms): 5 s (50 k-points, bands at 4 k-points) and 11 s (256 k-points, bands at 5 k-points) on 16 vCPUs (AMD EPYC).", "HSE06+SOC single point with band energies (3 atoms, 50 k-points, bands at 4 k-points): 16 s on 16 vCPUs (AMD EPYC).", "Together these used 8.5 vCPU-minutes."]}}